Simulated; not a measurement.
{"formula": "AgAuCl4", "space_group": "C2/c", "property": "phonon spectrum", "method": {"name": "harmonic phonons by finite displacements in r²SCAN+rVV10", "program": "The DFT code for the forces and phonopy 4.13 for the interpolation, with our own scripts for the force constants and sums", "known_error": "In our tests of r²SCAN on insulators without moments, the highest optical frequency at Γ, without any longitudinal shift, was typically 1.3% from the measured one (91 crystals) and the entropy at 298 K 1.2% (62), with nine in ten within about 6 and 4%, but one soft polar mode was 30% too low."}, "notes": ["The force constants are from frozen waves at 6 distinct wavevectors, on a superlattice that is at least 8 Å across.", "The LO–TO splitting is from Born charges and ε∞ found by perturbation theory with r²SCAN.", "The optical frequencies at Γ are without the shift of the longitudinal modes.", "The sums over the modes are given whether or not the crystal survives to each temperature, and leave out anharmonicity and thermal expansion.", "An instability between the calculated wavevectors could be missed, as could a weak one to a uniform strain.", "The Debye temperature is that of a Debye spectrum with the same mean frequency, and can lie far from the usual one, which rests on the sound waves.", "The dispersion's lines are in the reciprocal axes of the conventional cell, and run from Γ up to the wave that doubles the primitive cell. A point with * is interpolated, which is least sure for the lowest branches, and can make a real mode imaginary. At ζ = 0 the longitudinal modes have their shift for that direction. On a superlattice under 10 Å across, a low mode with * can be off by half or more, as one was in our test of HfVGe. Here the interpolation may well make the lowest modes too soft.", "Wavevectors q are in the reciprocal axes of the conventional cell.", "The values leave out spin–orbit coupling.", "The remaining notes are on the crystal's structure and ground state.", "r²SCAN+rVV10 puts Cu's and Ag's filled d levels too high, so such a compound's gap is typically 1 to 2 eV too narrow, and can close."], "caution": "Some of these results are doubtful; see the notes after them.", "values": {"has_imaginary_modes": null, "highest_frequency_cm-1": 351, "optical_frequencies_at_gamma_cm-1": [26, 31, 33, 47, 50, 62, 63, 78, 78, 83, 91, 93, 105, 122, 128, 130, 141, 142, 154, 167, 172, 194, 195, 197, 203, 303, 304, 324, 327, 335, 340, 343, 349], "highest_longitudinal_frequency_at_gamma_cm-1": 351, "frequencies_at_zone_boundary_cm-1": {"q = (1/2, 1/2, 1/2)": [12, 19, 34, 37, 39, 51, 57, 59, 76, 78, 81, 82, 91, 94, 97, 106, 126, 130, 140, 147, 167, 169, 177, 179, 196, 196, 197, 203, 303, 304, 325, 325, 339, 340, 342, 343], "q = (1/2, 1/2, 0)": [13, 16, 34, 37, 43, 52, 53, 66, 68, 76, 81, 87, 90, 91, 97, 112, 126, 131, 134, 158, 161, 166, 173, 187, 191, 197, 200, 202, 303, 304, 325, 326, 338, 340, 342, 343], "q = (1, 0, 0)": [14, 26, 27, 30, 41, 45, 45, 56, 56, 61, 71, 75, 79, 82, 96, 98, 107, 128, 134, 137, 142, 157, 173, 176, 191, 196, 198, 200, 302, 307, 324, 326, 333, 340, 349, 350], "q = (0, 0, 1/2)": [17, 17, 20, 20, 32, 32, 43, 43, 65, 65, 80, 80, 87, 87, 102, 102, 122, 122, 136, 136, 151, 151, 170, 170, 195, 195, 200, 200, 304, 304, 325, 325, 340, 340, 348, 348], "q = (1, 0, 1/2)": [23, 23, 26, 26, 44, 44, 49, 49, 59, 59, 75, 75, 80, 80, 95, 95, 115, 115, 135, 135, 155, 155, 173, 173, 193, 193, 199, 199, 304, 304, 325, 325, 339, 339, 348, 348]}, "dispersion_cm-1": {"(ζ, 0, 0)": {"ζ = 0": [0, 0, 0, 26, 31, 34, 47, 53, 62, 63, 78, 78, 83, 91, 93, 105, 122, 128, 130, 142, 143, 154, 167, 172, 194, 195, 197, 203, 303, 304, 324, 327, 337, 340, 346, 350], "ζ = 1/2*": [18, 19, 21, 26, 34, 40, 45, 54, 60, 60, 78, 79, 81, 83, 92, 102, 114, 130, 134, 138, 142, 156, 172, 173, 191, 195, 199, 201, 303, 305, 324, 326, 338, 339, 348, 348], "ζ = 1": [14, 26, 27, 30, 41, 45, 45, 56, 56, 61, 71, 75, 79, 82, 96, 98, 107, 128, 134, 137, 142, 157, 173, 176, 191, 196, 198, 200, 302, 307, 324, 326, 333, 340, 349, 350]}, "(0, ζ, 0)": {"ζ = 0": [0, 0, 0, 26, 31, 33, 47, 50, 63, 65, 78, 82, 83, 91, 93, 105, 122, 130, 132, 141, 142, 160, 167, 175, 194, 195, 197, 203, 303, 304, 324, 327, 335, 342, 343, 350], "ζ = 1/2*": [15, 20, 34, 41, 43, 45, 54, 66, 68, 76, 84, 87, 89, 90, 97, 110, 126, 130, 136, 155, 164, 164, 174, 188, 191, 196, 198, 204, 304, 304, 324, 325, 340, 340, 342, 342], "ζ = 1": [14, 26, 27, 30, 41, 45, 45, 56, 56, 61, 71, 75, 79, 82, 96, 98, 107, 128, 134, 137, 142, 157, 173, 176, 191, 196, 198, 200, 302, 307, 324, 326, 333, 340, 349, 350]}, "(0, 0, ζ)": {"ζ = 0": [0, 0, 0, 26, 31, 33, 47, 50, 62, 63, 78, 83, 88, 91, 93, 105, 122, 128, 131, 142, 142, 154, 168, 172, 194, 195, 198, 203, 303, 304, 324, 327, 339, 340, 347, 350], "ζ = 1/4*": [9, 10, 17, 23, 30, 32, 44, 52, 56, 71, 75, 84, 86, 90, 96, 106, 120, 127, 131, 139, 147, 154, 169, 171, 194, 197, 197, 202, 303, 304, 324, 326, 339, 340, 348, 349], "ζ = 1/2": [17, 17, 20, 20, 32, 32, 43, 43, 65, 65, 80, 80, 87, 87, 102, 102, 122, 122, 136, 136, 151, 151, 170, 170, 195, 195, 200, 200, 304, 304, 325, 325, 340, 340, 348, 348]}}, "density_of_states": {"bin_width_cm-1": 20, "percent_of_modes": [5, 7, 9, 8, 11, 4, 8, 4, 8, 10, 3, 0, 0, 0, 0, 6, 9, 7]}, "mean_frequency_cm-1": 155, "mean_frequency_by_element_cm-1": {"Ag": 62, "Au": 115, "Cl": 188}, "debye_temperature_of_the_mean_frequency_K": 297, "widest_gap_cm-1": 97, "branch_groups": [{"branches": 28, "range_cm-1": [0, 204], "kinetic_energy_percent": {"Cl": 61, "Ag": 21, "Au": 18}}, {"branches": 2, "range_cm-1": [301, 307], "kinetic_energy_percent": {"Cl": 100}}, {"branches": 6, "range_cm-1": [323, 351], "kinetic_energy_percent": {"Cl": 83, "Au": 17}}], "zero_point_energy_meV_per_atom": 28.8, "vibrational_free_energy_meV_per_atom": {"50 K": 27, "100 K": 20, "200 K": -7, "298 K": -44, "600 K": -200, "1000 K": -467}, "vibrational_entropy_J_per_K_mol_atoms": {"50 K": 8.8, "100 K": 18.1, "200 K": 31.6, "298 K": 40.7, "600 K": 57.5, "1000 K": 70.1}, "isochoric_heat_capacity_J_per_K_mol_atoms": {"50 K": 10.3, "100 K": 16.7, "200 K": 21.8, "298 K": 23.4, "600 K": 24.5, "1000 K": 24.8}, "isochoric_specific_heat_at_298_K_J_per_g_K": 0.314, "mean_on_site_force_constant_N_per_m": {"Ag": 36, "Au": 294, "Cl": 95}, "rms_displacement_along_one_axis_at_298_K_Å": null, "rms_displacement_along_one_axis_at_0_K_Å": null, "rms_displacement_by_axis_at_298_K_Å": null}, "structure": {"cell": {"a": 12.405, "b": 4.024, "c": 13.041, "beta": 117.84}, "sites": [["Ag", "4e", 0, 0.4836, 0.25], ["Au", "4a", 0, 0, 0], ["Cl", "8f", 0.1206, 0.016, 0.4087], ["Cl", "8f", 0.1404, 0.3197, 0.6502]], "relaxed_in": "r²SCAN+rVV10", "starting_structure": "a measured one from the Crystallography Open Database"}, "ground_state": {"method": "r²SCAN+rVV10", "program": "dft", "energy_above_hull_meV_per_atom": 0, "magnetic_order": "none"}, "notes_on_the_results": {"notes": ["No mode is imaginary at the wavevectors that were calculated. Between them the interpolation dips to 5i cm⁻¹ in a few modes, which is probably its own error. Calculated directly at q = (1, 1/3, 0), where it gave 4i, the lowest mode is 14 cm⁻¹.", "The zone's boundary is listed only where a wave doubles the cell. The softest mode there has 64% of its kinetic energy on Ag, 19% on Au and 17% on Cl, and moves the atoms mostly along a. Ag moves furthest.", "The displacements are unsettled and may be far off, and the sums at 50 to 200 K are less sure than the rest, since they rest on the longest waves, which the interpolation makes too soft.", "A mode at Γ or on the zone's boundary is too soft, beside the calculation's noise, to be sure of its frequency or that it's real."]}, "run_times": {"this_property": ["r²SCAN+rVV10 single point, 112 runs: from 14 s (12 atoms, 216 k-points) to 92 s (36 atoms, 72 k-points) on 16 vCPUs, summing to 78 min.", "r²SCAN DFPT permittivity and Born charges with their ground state (12 atoms, 162 k-points, further k-points of its own for the field's response): 59 s on 16 vCPUs (AMD EPYC).", "phonopy, phonon spectrum and thermal properties from given force constants (12 atoms): 4 s on 4 vCPUs (AMD EPYC).", "phonopy, phonon density of states from given force constants (12 atoms): 3 s on 4 vCPUs (AMD EPYC).", "phonopy, phonon dispersion from given force constants (12 atoms): 2 s on 4 vCPUs (AMD EPYC).", "Together these used 21 vCPU-hours."]}}